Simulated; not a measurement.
{"formula": "C4H4CuN4O6", "space_group": "Pmna", "property": "band gap and magnetic moments under pressure", "method": {"name": "r²SCAN+rVV10, from cells of slightly less and more volume with the shape and atoms relaxed, at 0 K", "program": "dft", "known_error": "In our tests of r²SCAN on nine mostly stiff crystals without moments, the gap's dE/d ln V was on average 1.0 eV from the measured one and its dE/dP 7 meV per GPa, though a soft crystal's error per GPa can be many times that, and those tests say nothing of a magnet's slopes."}, "notes": ["Its molecules, chains or layers are only weakly bound to one another, so the modulus, and any slope per GPa, is rough.", "The remaining notes are on the crystal's structure and ground state.", "Without a U, the gap in r²SCAN+rVV10 of a compound with moments on an open d shell can be several times too narrow.", "r²SCAN+rVV10 can choose the wrong magnetic order, or give one to a crystal that really has none."], "caution": "Some of these results are doubtful; see the notes after them.", "values": {"gap_slope_with_pressure_meV_per_GPa": 6.7, "gap_slope_with_log_volume_eV": -0.18, "least_direct_gap_slope_with_log_volume_eV": -0.28, "log_moment_slope_with_log_volume": 0.1, "hydrostatic_bulk_modulus_GPa": 26.8}, "structure": {"cell": {"a": 6.624, "b": 5.085, "c": 11.557}, "sites": [["Cu", "2a", 0, 0, 0], ["C", "8i", 0.1045, 0.1731, 0.4357], ["O", "4h", 0, 0.0137, 0.8272], ["O", "4h", 0, 0.3309, 0.7015], ["O", "4h", 0, 0.4194, 0.886], ["N", "4e", 0.2941, 0, 0], ["N", "4h", 0, 0.2625, 0.8032], ["H", "8i", 0.19, 0.3102, 0.3836]], "relaxed_in": "r²SCAN+rVV10", "starting_structure": "a measured one from the Crystallography Open Database"}, "ground_state": {"method": "r²SCAN+rVV10", "program": "dft", "energy_above_hull_meV_per_atom": 595, "band_gap_eV": 1.72, "magnetic_order": "antiferromagnetic"}, "notes_on_the_results": {"notes": ["With 2% less and more volume (steps of 0.02 in ln V), and the shape and atoms relaxed, in the same magnetic order, the pressure changes by +0.58 and −0.49 GPa, which is a bulk modulus of 26.8 GPa. Each 1% of volume changes a by 0.16%, b by 0.52% and c by 0.32%.", "The r²SCAN+rVV10 gap changes by +3 meV when squeezed and by −4 meV when stretched, so dE/d ln V is −0.18 eV and dE/dP is 6.7 meV per GPa.", "The least direct gap changes by +5 meV when squeezed and by −6 meV when stretched, so its dE/d ln V is −0.28 eV and its dE/dP is 10.5 meV per GPa.", "The integral of the spin density's size, which is 0.06 μB per atom, changes by −0.22% when squeezed and by +0.19% when stretched, so d ln m/d ln V is 0.10.", "A slope of under 1 eV in the volume is within the method's error, so even its sign is unsure."]}, "run_times": {"this_property": ["r²SCAN+rVV10 relaxation in a fixed cell, 8 runs (76 atoms, 60 k-points, spin-polarised): from 67 s (2 steps) to 3.2 min (8 steps) on 16 vCPUs (AMD EPYC), summing to 14 min.", "r²SCAN+rVV10 single point with band energies, 3 runs (76 atoms, 60 k-points, bands at 33 k-points, spin-polarised): 80 s to 1.9 min each on 16 vCPUs (AMD EPYC), summing to 4.8 min.", "Together these used 4.9 vCPU-hours."]}}